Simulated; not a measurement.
{"formula": "Ba2Ho(BO3)2Cl", "space_group": "P2_1/m", "property": "infrared spectrum", "method": {"name": "r²SCAN, from the harmonic vibrations at Γ and the Born charges", "program": "our DFT code", "known_error": "In our tests of r²SCAN on 200 measured infrared and Raman lines of 41 crystals, half of the frequencies were within 1.6% and nine in ten within 7%, soft ones worst, but no intensity was compared with a measurement; none of those tests used our PAW files with 4f in the core."}, "notes": ["By symmetry, the optical modes are 22Ag + 14Bg, seen in Raman spectra alone; and 13Au + 20Bu, seen in infrared spectra alone.", "Only a few kinds of bond are examined in naming a mode's motion, so it may also stretch others.", "The lines are at their harmonic, transverse frequencies. Stability away from Γ wasn't calculated. Intensities are areas, averaged over directions and for a mole of the formula as it's written. A relative one has the largest as 100, and is null where symmetry forbids the line. Brackets give the direction of the field that is absorbed. Only the main shares of the kinetic energy are given.", "The remaining notes are on the crystal's structure and ground state.", "Ho is calculated as trivalent, with its 4f electrons held in the core, so their moment and levels are left out. Its PAW file is pslibrary's, regenerated with an added f projector that was set by agreement with VASP.", "The gap in r²SCAN is usually too narrow, but the 4f levels that are left out, above all Pr's and Tb's, can really lie inside a wide gap, and make the real one narrower still."], "caution": "Some of these results are doubtful; see the notes after them.", "structure": {"cell": {"a": 6.412, "b": 5.297, "c": 11.283, "beta": 96.17}, "sites": [["Ba", "2e", 0.0915, 0.25, 0.205], ["Ba", "2e", 0.3433, 0.25, 0.5757], ["Ho", "2e", 0.3484, 0.25, 0.9138], ["B", "2e", 0.6232, 0.25, 0.2733], ["B", "2e", 0.7898, 0.25, 0.9278], ["O", "2e", 0.4761, 0.25, 0.3531], ["O", "2e", 0.9938, 0.25, 0.9075], ["O", "4f", 0.2921, 0.5272, 0.764], ["O", "4f", 0.3255, 0.5303, 0.0649], ["Cl", "2e", 0.8513, 0.25, 0.5869]], "relaxed_in": "r²SCAN", "starting_structure": "a measured one from the Crystallography Open Database"}, "values": {"infrared_active_lines": 33, "strongest_line_cm-1": 1183, "its_intensity_km_per_mol": 1993, "total_intensity_km_per_mol": 8619, "highest_polar_longitudinal_frequency_cm-1": 1401, "lines": [{"frequency_cm-1": 51, "symmetry": "Bu (⊥ b)", "relative_intensity": 0, "raman_active": false, "kinetic_energy": "Ba 54%, Ho 22%"}, {"frequency_cm-1": 55, "symmetry": "Bg", "relative_intensity": null, "raman_active": true, "kinetic_energy": "Ba 78%, O 15%"}, {"frequency_cm-1": 55, "symmetry": "Au (∥ b)", "relative_intensity": 0, "raman_active": false, "kinetic_energy": "Ba 66%"}, {"frequency_cm-1": 62, "symmetry": "Ag", "relative_intensity": null, "raman_active": true, "kinetic_energy": "Ba 80%"}, {"frequency_cm-1": 71, "symmetry": "Ag", "relative_intensity": null, "raman_active": true, "kinetic_energy": "Ba 70%, Ho 15%"}, {"frequency_cm-1": 83, "symmetry": "Bu (⊥ b)", "relative_intensity": 4, "raman_active": false, "kinetic_energy": "Ba 62%, Cl 35%"}, {"frequency_cm-1": 83, "symmetry": "Bg", "relative_intensity": null, "raman_active": true, "kinetic_energy": "Ba 88%"}, {"frequency_cm-1": 85, "symmetry": "Ag", "relative_intensity": null, "raman_active": true, "kinetic_energy": "Ba 59%, Cl 28%"}, {"frequency_cm-1": 89, "symmetry": "Au (∥ b)", "relative_intensity": 8, "raman_active": false, "kinetic_energy": "Cl 47%, Ba 34%"}, {"frequency_cm-1": 99, "symmetry": "Ag", "relative_intensity": null, "raman_active": true, "kinetic_energy": "Ba 43%, Cl 38%"}, {"frequency_cm-1": 101, "symmetry": "Au (∥ b)", "relative_intensity": 0, "raman_active": false, "kinetic_energy": "Ba 43%, Ho 28%, Cl 21%"}, {"frequency_cm-1": 102, "symmetry": "Bu (⊥ b)", "relative_intensity": 0, "raman_active": false, "kinetic_energy": "Cl 39%, Ba 30%, Ho 26%"}, {"frequency_cm-1": 102, "symmetry": "Bg", "relative_intensity": null, "raman_active": true, "kinetic_energy": "Cl 68%, O 25%"}, {"frequency_cm-1": 110, "symmetry": "Ag", "relative_intensity": null, "raman_active": true, "kinetic_energy": "Ba 58%, Cl 17%"}, {"frequency_cm-1": 124, "symmetry": "Ag", "relative_intensity": null, "raman_active": true, "kinetic_energy": "Ho 63%, Ba 30%"}, {"frequency_cm-1": 126, "symmetry": "Bg", "relative_intensity": null, "raman_active": true, "kinetic_energy": "O 64%, Ba 15%"}, {"frequency_cm-1": 126, "symmetry": "Bu (⊥ b)", "relative_intensity": 0, "raman_active": false, "kinetic_energy": "Ba 76%"}, {"frequency_cm-1": 135, "symmetry": "Bu (⊥ b)", "relative_intensity": 4, "raman_active": false, "kinetic_energy": "Ba 49%, Ho 32%"}, {"frequency_cm-1": 138, "symmetry": "Bg", "relative_intensity": null, "raman_active": true, "kinetic_energy": "Ho 64%"}, {"frequency_cm-1": 153, "symmetry": "Au (∥ b)", "relative_intensity": 0, "raman_active": false, "kinetic_energy": "O 81%", "motion": "turns BO₃ groups"}, {"frequency_cm-1": 154, "symmetry": "Ag", "relative_intensity": null, "raman_active": true, "kinetic_energy": "Ho 50%, Ba 24%, O 19%"}, {"frequency_cm-1": 156, "symmetry": "Bu (⊥ b)", "relative_intensity": 13, "raman_active": false, "kinetic_energy": "Cl 61%, Ba 20%"}, {"frequency_cm-1": 166, "symmetry": "Ag", "relative_intensity": null, "raman_active": true, "kinetic_energy": "Cl 86%"}, {"frequency_cm-1": 169, "symmetry": "Bg", "relative_intensity": null, "raman_active": true, "kinetic_energy": "O 76%"}, {"frequency_cm-1": 180, "symmetry": "Bu (⊥ b)", "relative_intensity": 4, "raman_active": false, "kinetic_energy": "O 82%"}, {"frequency_cm-1": 182, "symmetry": "Au (∥ b)", "relative_intensity": 5, "raman_active": false, "kinetic_energy": "O 77%"}, {"frequency_cm-1": 185, "symmetry": "Ag", "relative_intensity": null, "raman_active": true, "kinetic_energy": "O 55%, Ho 20%, Ba 18%"}, {"frequency_cm-1": 206, "symmetry": "Au (∥ b)", "relative_intensity": 0, "raman_active": false, "kinetic_energy": "O 98%", "motion": "turns BO₃ groups"}, {"frequency_cm-1": 207, "symmetry": "Bu (⊥ b)", "relative_intensity": 7, "raman_active": false, "kinetic_energy": "O 60%, Cl 25%"}, {"frequency_cm-1": 210, "symmetry": "Ag", "relative_intensity": null, "raman_active": true, "kinetic_energy": "O 85%"}, {"frequency_cm-1": 225, "symmetry": "Bg", "relative_intensity": null, "raman_active": true, "kinetic_energy": "O 82%", "motion": "turns BO₃ groups"}, {"frequency_cm-1": 236, "symmetry": "Bu (⊥ b)", "relative_intensity": 23, "raman_active": false, "kinetic_energy": "O 71%"}, {"frequency_cm-1": 237, "symmetry": "Au (∥ b)", "relative_intensity": 19, "raman_active": false, "kinetic_energy": "O 81%"}, {"frequency_cm-1": 247, "symmetry": "Ag", "relative_intensity": null, "raman_active": true, "kinetic_energy": "O 82%"}, {"frequency_cm-1": 251, "symmetry": "Bg", "relative_intensity": null, "raman_active": true, "kinetic_energy": "O 96%", "motion": "turns BO₃ groups"}, {"frequency_cm-1": 260, "symmetry": "Bu (⊥ b)", "relative_intensity": 12, "raman_active": false, "kinetic_energy": "O 75%", "motion": "shifts BO₃ groups"}, {"frequency_cm-1": 266, "symmetry": "Ag", "relative_intensity": null, "raman_active": true, "kinetic_energy": "O 80%, B 16%", "motion": "shifts BO₃ groups"}, {"frequency_cm-1": 266, "symmetry": "Bg", "relative_intensity": null, "raman_active": true, "kinetic_energy": "O 90%", "motion": "turns BO₃ groups"}, {"frequency_cm-1": 282, "symmetry": "Au (∥ b)", "relative_intensity": 0, "raman_active": false, "kinetic_energy": "O 95%", "motion": "turns BO₃ groups"}, {"frequency_cm-1": 307, "symmetry": "Bu (⊥ b)", "relative_intensity": 14, "raman_active": false, "kinetic_energy": "O 74%, Ho 15%"}, {"frequency_cm-1": 311, "symmetry": "Au (∥ b)", "relative_intensity": 12, "raman_active": false, "kinetic_energy": "O 93%", "motion": "turns BO₃ groups"}, {"frequency_cm-1": 326, "symmetry": "Ag", "relative_intensity": null, "raman_active": true, "kinetic_energy": "O 76%, B 16%", "motion": "shifts BO₃ groups"}, {"frequency_cm-1": 336, "symmetry": "Bg", "relative_intensity": null, "raman_active": true, "kinetic_energy": "O 96%", "motion": "turns BO₃ groups"}, {"frequency_cm-1": 347, "symmetry": "Bu (⊥ b)", "relative_intensity": 1, "raman_active": false, "kinetic_energy": "O 79%, B 16%", "motion": "shifts BO₃ groups"}, {"frequency_cm-1": 357, "symmetry": "Ag", "relative_intensity": null, "raman_active": true, "kinetic_energy": "O 77%, B 19%", "motion": "shifts BO₃ groups"}, {"frequency_cm-1": 563, "symmetry": "Au (∥ b)", "relative_intensity": 0, "raman_active": false, "kinetic_energy": "O 90%", "motion": "bends BO₃ groups"}, {"frequency_cm-1": 584, "symmetry": "Bg", "relative_intensity": null, "raman_active": true, "kinetic_energy": "O 90%", "motion": "bends BO₃ groups"}, {"frequency_cm-1": 586, "symmetry": "Au (∥ b)", "relative_intensity": 0, "raman_active": false, "kinetic_energy": "O 89%", "motion": "bends BO₃ groups"}, {"frequency_cm-1": 594, "symmetry": "Bg", "relative_intensity": null, "raman_active": true, "kinetic_energy": "O 90%", "motion": "bends BO₃ groups"}, {"frequency_cm-1": 596, "symmetry": "Ag", "relative_intensity": null, "raman_active": true, "kinetic_energy": "O 92%", "motion": "bends BO₃ groups"}, {"frequency_cm-1": 602, "symmetry": "Bu (⊥ b)", "relative_intensity": 2, "raman_active": false, "kinetic_energy": "O 91%", "motion": "bends BO₃ groups"}, {"frequency_cm-1": 647, "symmetry": "Ag", "relative_intensity": null, "raman_active": true, "kinetic_energy": "O 91%", "motion": "bends BO₃ groups"}, {"frequency_cm-1": 662, "symmetry": "Bu (⊥ b)", "relative_intensity": 1, "raman_active": false, "kinetic_energy": "O 87%", "motion": "bends BO₃ groups"}, {"frequency_cm-1": 747, "symmetry": "Ag", "relative_intensity": null, "raman_active": true, "kinetic_energy": "B 78%, O 22%", "motion": "bends BO₃ groups"}, {"frequency_cm-1": 748, "symmetry": "Bu (⊥ b)", "relative_intensity": 14, "raman_active": false, "kinetic_energy": "B 79%, O 20%", "motion": "bends BO₃ groups"}, {"frequency_cm-1": 758, "symmetry": "Bu (⊥ b)", "relative_intensity": 1, "raman_active": false, "kinetic_energy": "B 76%, O 24%", "motion": "bends BO₃ groups"}, {"frequency_cm-1": 761, "symmetry": "Ag", "relative_intensity": null, "raman_active": true, "kinetic_energy": "B 77%, O 23%", "motion": "bends BO₃ groups"}, {"frequency_cm-1": 944, "symmetry": "Ag", "relative_intensity": null, "raman_active": true, "kinetic_energy": "O 100%", "motion": "stretches B–O symmetrically"}, {"frequency_cm-1": 946, "symmetry": "Bu (⊥ b)", "relative_intensity": 0, "raman_active": false, "kinetic_energy": "O 100%", "motion": "stretches B–O symmetrically"}, {"frequency_cm-1": 959, "symmetry": "Bu (⊥ b)", "relative_intensity": 0, "raman_active": false, "kinetic_energy": "O 99%", "motion": "stretches B–O symmetrically"}, {"frequency_cm-1": 968, "symmetry": "Ag", "relative_intensity": null, "raman_active": true, "kinetic_energy": "O 99%", "motion": "stretches B–O symmetrically"}, {"frequency_cm-1": 1183, "symmetry": "Au (∥ b)", "relative_intensity": 100, "raman_active": false, "kinetic_energy": "B 75%, O 25%", "motion": "stretches B–O antisymmetrically"}, {"frequency_cm-1": 1205, "symmetry": "Bg", "relative_intensity": null, "raman_active": true, "kinetic_energy": "B 73%, O 27%", "motion": "stretches B–O antisymmetrically"}, {"frequency_cm-1": 1213, "symmetry": "Au (∥ b)", "relative_intensity": 36, "raman_active": false, "kinetic_energy": "B 75%, O 25%", "motion": "stretches B–O antisymmetrically"}, {"frequency_cm-1": 1216, "symmetry": "Bg", "relative_intensity": null, "raman_active": true, "kinetic_energy": "B 75%, O 25%", "motion": "stretches B–O antisymmetrically"}, {"frequency_cm-1": 1268, "symmetry": "Bu (⊥ b)", "relative_intensity": 92, "raman_active": false, "kinetic_energy": "B 74%, O 26%", "motion": "stretches B–O antisymmetrically"}, {"frequency_cm-1": 1284, "symmetry": "Ag", "relative_intensity": null, "raman_active": true, "kinetic_energy": "B 73%, O 27%", "motion": "stretches B–O antisymmetrically"}, {"frequency_cm-1": 1341, "symmetry": "Ag", "relative_intensity": null, "raman_active": true, "kinetic_energy": "B 74%, O 26%", "motion": "stretches B–O antisymmetrically"}, {"frequency_cm-1": 1348, "symmetry": "Bu (⊥ b)", "relative_intensity": 54, "raman_active": false, "kinetic_energy": "B 72%, O 28%", "motion": "stretches B–O antisymmetrically"}]}, "ground_state": {"method": "r²SCAN", "program": "our DFT code", "energy_above_hull_meV_per_atom": 0, "magnetic_order_without_4f_moments": "none"}, "notes_on_the_results": {"notes": ["The second strongest line, at 1268 cm⁻¹, is 92% as strong as the strongest, so a small error could make them change places.", "The Born charges, as means over directions and each element's atoms, are 2.67 for Ba, 3.89 for Ho, 2.06 for B, −2.01 for O and −1.30 for Cl. A line's dipole needn't follow from the mean Born charges, since their principal values run from 0.42 to 3.01 for B and from −3.14 to −1.17 for O."]}, "run_times": {"this_property": ["Our DFT code, r²SCAN DFPT Γ-point phonons, permittivity and Born charges with their ground state (24 atoms, 24 k-points): 9.2 min on 16 vCPUs (AMD EPYC)."]}}